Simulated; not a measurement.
{"film": "amorphous In–Zn oxide (In:Zn = 1:1)", "defect": "an oxygen vacancy", "method": "Plane-wave PAW DFT in VASP 6.6.1, with the potentials In_d, Ga_d_GW, Zn, O and H, at 450 eV, in a periodic amorphous cell of about 72 metal atoms, made self-consistent at the one k-point (¼, ¼, ¼). Each run begins with a rough one in PBEsol, which in a charged cell gives a BRMIX warning, as it starts from neutral atoms. Every run is a single point at a structure that r²SCAN relaxed in our DFT code, in a cell that a learned potential had quenched. A defect's structure is a minimum from a search about one site. It needn't be the lowest there, nor its charge the stable one. The cell has one defect for about 100 O, and a uniform background cancels any charge. Its O are matched to the perfect film's by the least movement, which also names any vacant site, and a distance from the defect is from the nearest of that site and its H. r²SCAN and LAK are meta-GGAs, and HSE06 is a screened hybrid. A quadrupole coupling, as NMR sees it, is C_Q = eQV_zz/h, where V_zz is the largest principal value in size of the electric field gradient at the nucleus, with the atoms at rest and no spin. η is that tensor's asymmetry, from 0 to 1, and near 1 the sign of C_Q means little. Q is 2.85783 for ²H, −25.58 for ¹⁷O, 772 for ¹¹⁵In, 107 for ⁷¹Ga and 122 for ⁶⁷Zn, in mb (Pyykkö, Mol. Phys. 116, 1328, 2018), the last good to 8%. The cores are frozen, so their polarisation is left out. The atoms described are any H, any hydroxyl's O, the nearest metal to any H on metal and, where electrons are trapped, the nearby metal or pair of metals whose spheres gain most s electrons in r²SCAN. Beside an H, those must also match the metals that hold the electrons in our DFT code. If that leaves no O or no metal, the most changed one is added, which is that within 4 Å whose 1s level the defect moves most, up or down. In, Ga and Zn count as bonded to O within 2.65, 2.35 and 2.5 Å, and to H within 2.45, 2.2 and 2.25, and H to O within 1.3.", "film's_making": "The film is modelled by 7 cubic, periodic and stoichiometric cells of 162 atoms, with no surface and no hydrogen of their own. A learned potential cooled each from a melt, at 10 K/ps from 1,900 to 700 K, at no pressure. 5 more of this film's cells were dropped for beginning to crystallise. r²SCAN relaxed the cells to zero pressure, though a cube keeps a shear stress of about 1 GPa, and aged them: it put a vacancy (neutral, and +2) or a proton at each O, or a hydride beside each metal atom, relaxed, undid that and relaxed again, and kept any form that was over 0.04 eV lower with no O–O or metal–metal bond. A wider search can still find lower ones. A sputtered or ALD film isn't made so, and its structure may differ.", "known_errors": "Against PySCF's r²SCAN with all electrons in 11 small molecules, the gradients at In, Ga and Zn were on average 10 to 12% too small with the usual potentials, and 2 to 4% with semicore ones, which free the next s and p shells. With either they were about 4% too small at O, and 3% too large at H. In four cells of amorphous InGaZnO₄, semicore potentials raised In's by 10%, Ga's by 9% and Zn's by 4%. No value here is corrected for that. In five defects' cells with the usual potentials, a cutoff of 600 eV or four k-points moved an element's in r²SCAN by under 1% on average. No larger cell was tried, and no second code has repeated a film.", "lab_check": "Against seven measured couplings of Zn, Ga and O in crystalline oxides and hydroxides, r²SCAN's median miss was 20%, which misses our bar of 15%, LAK's 20% and HSE06's 18%. r²SCAN's were 20 to 26% too small at three Ga, 43% at the one Zn, and up to 17% too large at three O. With semicore potentials, which we tried afterwards, its median miss was 18%. We found none at In or H, or in a film.", "series": "Quadrupole couplings: oxygen vacancies in amorphous In–Zn oxide (In:Zn = 1:1)", "cell": {"name": "cell 3, site 139", "atoms_with_no_defect": "In36 Zn36 O90", "side_Å": 12.68, "film's_density_g/cm³": 6.32}, "charge": "+2", "metals_about_the_vacant_site_in_the_perfect_film": "In3Zn2", "atoms_within_4_Å_of_the_defect_or_described_below,_by_their_numbers_in_this_cell,_xyz_in_Å": "the vacant site: 0.00 0.00 0.00; O 151: 1.38 0.09 0.72; In 23: 1.02 0.80 -1.58; O 155: -0.43 2.01 -0.84; In 17: 0.01 0.78 2.28; Zn 48: -2.05 1.47 0.04; O 114: -0.98 -0.97 2.14; Zn 61: 1.76 -1.74 1.04; In 24: -1.80 -1.98 0.51; O 149: -2.78 -0.27 -0.38; O 144: 0.14 -2.90 0.66; O 123: -0.83 -0.27 -2.91; O 126: -1.99 1.73 2.02; Zn 37: 3.11 0.97 0.98; O 135: 2.82 1.73 -0.88; Zn 60: 0.24 3.42 0.22; O 140: 0.62 2.79 2.08; O 72: 2.11 -0.50 -2.84; In 22: -2.90 -0.99 -2.27; O 73: 2.87 -2.54 -0.41; O 74: -2.26 -2.98 -1.31", "nuclei": [{"nucleus": "¹⁷O of atom 151", "is": "the most changed O within 4 Å", "neighbours_(and_how_many_O_each_metal_has)": "Zn at 1.90 Å (4 O), Zn at 1.96 Å (4 O), In at 2.18 Å (5 O), In at 2.44 Å (6 O)", "from_the_defect_Å": 1.56, "in_the_perfect_film": "Zn at 1.93 Å (4 O), Zn at 1.96 Å (4 O), Zn at 2.01 Å (4 O), In at 2.22 Å (6 O)", "moved_from_there_Å": 1.41, "in_the_perfect_film_in_r²SCAN": {"C_Q_MHz": -1.49, "η": 0.29}, "C_Q_MHz": {"r²SCAN": 1.44, "LAK": 1.47, "HSE06": 1.48}, "η": {"r²SCAN": 0.49, "LAK": 0.53, "HSE06": 0.43}}, {"nucleus": "¹¹⁵In of atom 23", "is": "the most changed metal within 4 Å", "neighbours": "O at 2.03, 2.11, 2.15, 2.27, 2.44 and 2.52 Å; nearest metal Zn at 3.27 Å", "from_the_defect_Å": 2.04, "in_the_perfect_film": "O at 2.11, 2.11, 2.19, 2.19, 2.20 and 2.46 Å; nearest metal Zn at 3.05 Å", "moved_from_there_Å": 0.25, "in_the_perfect_film_in_r²SCAN": {"C_Q_MHz": 220, "η": 0.57}, "C_Q_MHz": {"r²SCAN": -336, "LAK": -334, "HSE06": -358}, "η": {"r²SCAN": 0.61, "LAK": 0.59, "HSE06": 0.6}}], "other_atoms_within_4_Å": {"columns": "the atom (and its neighbours), its distance from the defect in Å, C_Q in MHz in the perfect film in r²SCAN, the same here in r²SCAN, LAK and HSE06, and η here in r²SCAN", "rows": ["O 155 (InZn2) 2.22 2.22 4.11 3.80 4.31 0.52", "In 17 (5 O, was 6 O) 2.41 -190 -292 -292 -310 0.16", "Zn 48 (4 O, was 5 O) 2.53 -13.3 11.9 12.0 12.1 0.51", "O 114 (In2Zn, was In3Zn) 2.55 2.82 5.07 4.71 5.31 0.50", "Zn 61 (4 O) 2.69 29.0 -18.6 -18.9 -19.5 0.37", "In 24 (5 O, was 6 O) 2.73 -218 -212 -210 -226 0.75", "O 149 (In2Zn) 2.82 2.21 3.77 3.43 4.02 0.50", "O 144 (In3Zn) 2.97 1.96 2.27 2.13 2.43 0.25", "O 123 (In4) 3.04 2.65 1.75 1.63 1.90 0.85", "O 126 (In3Zn) 3.32 -2.83 -3.60 -3.43 -3.81 0.95", "Zn 37 (4 O) 3.40 15.4 25.4 25.9 25.8 0.58", "O 135 (In3Zn) 3.43 1.24 -1.52 -1.47 1.64 0.93", "Zn 60 (4 O) 3.44 -15.9 -17.0 -17.2 -18.0 0.94", "O 140 (In2Zn2) 3.54 -1.77 -2.15 -2.03 -2.22 0.76", "O 72 (In3Zn) 3.57 -1.45 -2.05 -2.01 -2.13 0.17", "In 22 (5 O) 3.82 -383 -442 -440 -469 0.41", "O 73 (In2Zn2) 3.85 -1.75 3.14 2.93 3.34 0.28", "O 74 (In3Zn) 3.96 3.84 3.52 3.23 3.77 0.66"]}, "run_times": ["r²SCAN ground state, with core levels and field gradients, in VASP, 2 runs (161 to 162 atoms): 647 to 806 s each on 16 vCPUs (AMD EPYC, Intel Xeon).", "LAK ground state, with core levels and field gradients, in VASP (161 atoms): 970 s on 16 vCPUs (Intel Xeon).", "HSE06 ground state, with core levels and field gradients, in VASP (161 atoms): 2,744 s on 16 vCPUs (Intel Xeon)."]}